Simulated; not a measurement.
{"formula": "BaSrGaSi", "space_group": "Amm2", "property": "optical response and colour of a metal", "method": {"name": "r²SCAN", "program": "dft", "known_error": "In our tests on 21 metals, its reflectance near 633 nm missed the measured one by 4 percentage points in the median, but by 19 to 28 in copper, TiN and AuAl₂, and in an earlier test by 38 in VN."}, "notes": ["The spectrum is that of independent particles, without local fields or spin–orbit coupling. The free electrons' damping isn't calculated, but taken as 0.1 eV. The transitions between bands are smeared by 0.1 eV, and their lifetimes, which would smooth peaks and dips, are left out.", "A reflectance is a flat surface's at normal incidence, and the colour is that of its mirror reflection in daylight. They and ε are means over polarisations. The film is free-standing and has that mean ε, and the sunlight is AM1.5G. The sphere is far smaller than the wavelength, and a value for a range is a mean over photon energy. The dip is the lowest clear local minimum from 390 to 750 nm, and its place is only rough.", "The lowest plasmon is taken as the first energy at which ε₁ rises through zero with an ε₂ under 2, or under 5 if that zero is sharp. The strongest peak of energy loss can lie far higher. Over 8 eV ε₁ often grazes zero, so the plasmon can be many eV wide, and another zero could have counted. Its energy hasn't been tested against measurement."], "values": {"unscreened_plasma_energy_of_free_electrons_eV": 2.0, "least_unscreened_plasma_energy_over_polarisations_eV": 0.77, "polarisation_of_plasmon_and_onset": "along b", "lowest_plasmon_eV": 11.04, "interband_onset_eV": null, "reflectance_percent": {"450 nm": 39, "550 nm": 41, "633 nm": 43, "650 nm": 43}, "permittivity_at_633_nm": {"ε1": 6.4, "ε2": 15}, "dip_in_reflectance": {"wavelength_nm": 460, "reflectance_percent": 38}, "interband_ε2": {"0.5 eV": 6.2, "0.75 eV": 7.8, "1 eV": 11, "1.25 eV": 14, "1.5 eV": 13, "2 eV": 14, "3 eV": 12, "5 eV": 5.8}, "colour_CIELAB": {"L*": 71, "a*": -3, "b*": 2, "C*": 4}, "sunlight_absorbed_by_an_opaque_piece_percent": 58, "daylight_through_a_10_nm_film_percent": 32, "width_of_hyperbolic_range_eV": 0.13, "absorption_of_a_small_sphere_in_water_um2_per_um3": {"400 to 700 nm": 15, "700 to 1350 nm": 5.2}, "mean_interband_ε2_from_800_to_2500_nm": 11}, "structure": {"cell": {"a": 4.268, "b": 4.823, "c": 12.428}, "sites": [["Ba", "2a", 0, 0, 0], ["Sr", "2b", 0.5, 0, 0.2768], ["Ga", "2a", 0, 0, 0.7055], ["Si", "2b", 0.5, 0, 0.5888]], "relaxed_in": "r²SCAN", "starting_structure": "a calculated one from the Alexandria database"}, "ground_state": {"method": "r²SCAN", "program": "dft", "energy_above_hull_meV_per_atom": 33, "magnetic_order": "none"}, "notes_on_the_results": {"notes": ["The free electrons' plasma energy is 2.00 eV (2.0 along a, 2.7 along b and 0.8 along c). The plasmon is given for light polarised along b, where the crystal conducts best. That polarisation's ε₁ first rises through zero at 0.99 eV, but with an ε₂ of 7.0 that is too damped to count as a plasmon. The lowest zero that is sharp, or has little loss, is the plasmon at 11.04 eV.", "Up to 8 eV, the mean ε₂ of the transitions between bands has a local peak of 15 at 2.4 eV. For light polarised along b, the ε₂ of the transitions between bands is already over 1 at 0.3 eV, the lowest energy that is looked at, so no onset is given. A clear window, in which it stays under 1 just above the plasmon, is looked for only where the plasmon lies under 5 eV.", "At 633 nm, by axis, ε is 2.8 + 16i along a, 4.4 + 8.9i along b and 12 + 20i along c. Depending on the polarisation, it reflects 47% along a, 34% along b and 48% along c, a contrast of 14 points.", "The absorption of a small sphere of it in water has no strong, clear peak between 0.5 and 5 eV, but rises to 85 μm² per μm³ by 5 eV. The sphere's plasmon needs ε₁ near −3.5 and a small ε₂.", "From 0.3 eV, the lowest energy that is looked at, to 0.43 eV the crystal is hyperbolic: ε₁ is negative for one polarisation and positive for another, and in both larger in size than ε₂. The loss matters least at 0.30 eV, where ε is −14 + 14i along a, −54 + 29i along b and 14 + 3.0i along c. Its upper end is set by the negative ε₁, and just beyond it ε is −17 + 17i along b."]}, "run_times": {"this_property": ["r²SCAN single point with independent-particle optics (4 atoms, 480 k-points, 240-point k-mesh for the optics, 64 bands, k·p interpolation between the k-points): 42 s on 4 vCPUs (AMD EPYC)."]}}